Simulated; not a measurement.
{"formula": "C28H36S2", "space_group": "P-1", "property": "Bader charges", "method": {"name": "r²SCAN+rVV10, with Bader's analysis of the density", "program": "our DFT code", "known_error": "In our tests on over 100 crystals, our DFT code's and VASP's mean charges of an element differed by 0.01 e in the median, and by about 0.3 e at most, in perchlorates, where our DFT code's match a calculation with all the electrons."}, "notes": ["Sites are numbered by element in the order of the structure's list, and are given only where an element's atoms differ by 0.05 e or more.", "A Bader charge is not an oxidation state: in a salt it's usually smaller, and in an alloy it also counts how the atoms share the space.", "Our own script averages the atoms' charges, and gives any maximum of the density on a bond between two like atoms of a non-metal or metalloid to those atoms.", "The remaining notes are on the crystal's structure and ground state.", "In a crystal of molecules, the gap in r²SCAN+rVV10 was typically 35 to 45% narrower than by G₀W₀ in our tests."], "structure": {"cell": {"a": 6.567, "b": 9.142, "c": 10.194, "alpha": 76.42, "beta": 76.09, "gamma": 71.35}, "sites": [["C", "2i", 0.009, 0.2128, 0.0318], ["C", "2i", 0.0296, 0.7832, 0.506], ["C", "2i", 0.0788, 0.4555, 0.0423], ["C", "2i", 0.1199, 0.2904, 0.0767], ["C", "2i", 0.1324, 0.615, 0.5694], ["C", "2i", 0.1469, 0.7003, 0.0506], ["C", "2i", 0.1448, 0.2013, 0.5755], ["C", "2i", 0.1919, 0.537, 0.0897], ["C", "2i", 0.2364, 0.0336, 0.645], ["C", "2i", 0.3077, 0.6003, 0.65], ["C", "2i", 0.3533, 0.4761, 0.1755], ["C", "2i", 0.3956, 0.0179, 0.7375], ["C", "2i", 0.4021, 0.4317, 0.7165], ["C", "2i", 0.43, 0.5874, 0.2001], ["H", "2i", 0.0047, 0.5658, 0.6375], ["H", "2i", 0.0407, 0.1448, 0.4131], ["H", "2i", 0.0414, 0.0867, 0.0604], ["H", "2i", 0.075, 0.277, 0.6536], ["H", "2i", 0.0997, 0.9893, 0.7057], ["H", "2i", 0.1575, 0.8326, 0.4378], ["H", "2i", 0.2019, 0.5434, 0.4882], ["H", "2i", 0.2407, 0.2239, 0.1403], ["H", "2i", 0.2382, 0.674, 0.7294], ["H", "2i", 0.2778, 0.2451, 0.5074], ["H", "2i", 0.2691, 0.386, 0.7818], ["H", "2i", 0.3157, 0.9586, 0.567], ["H", "2i", 0.3217, 0.0947, 0.8141], ["H", "2i", 0.4123, 0.3534, 0.2178], ["H", "2i", 0.4394, 0.6454, 0.5821], ["H", "2i", 0.4442, 0.8982, 0.7932], ["H", "2i", 0.4732, 0.3574, 0.6374], ["H", "2i", 0.4562, 0.9516, 0.3212], ["S", "2i", 0.3069, 0.7728, 0.1169]], "relaxed_in": "r²SCAN+rVV10", "starting_structure": "a measured one from the Crystallography Open Database"}, "values": {"mean_charges_e": {"C": -0.02, "H": 0.01, "S": 0.19}, "charges_of_unlike_sites_e": {"C1": -0.02, "C2": 0.03, "C3": 0.0, "C4": -0.03, "C5": 0.03, "C6": -0.23, "C7": 0.03, "C8": 0.01, "C9": 0.04, "C10": 0.03, "C11": 0.0, "C12": -0.02, "C13": 0.04, "C14": -0.22, "H1": 0.0, "H2": -0.01, "H3": 0.05, "H4": 0.0, "H5": -0.01, "H6": -0.02, "H7": -0.01, "H8": 0.05, "H9": 0.01, "H10": -0.02, "H11": 0.04, "H12": -0.01, "H13": 0.01, "H14": 0.06, "H15": -0.02, "H16": -0.01, "H17": 0.02, "H18": -0.01}, "mean_basin_volumes_Å3": {"C": 9.3, "H": 6.6, "S": 26.2}}, "ground_state": {"method": "r²SCAN+rVV10", "program": "our DFT code", "energy_above_hull_meV_per_atom": 76, "magnetic_order": "none"}, "run_times": {"this_property": ["Our DFT code, r²SCAN+rVV10 single point with Bader charges (66 atoms, 72 k-points): 30 s on 16 vCPUs (AMD EPYC)."]}}